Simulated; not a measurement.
{"material": "ZrNi₂Si₂ on Si(110)", "family": "metallic compounds on silicon and germanium", "design": {"semiconductor": "Si", "face": "(110)", "contact": "ZrNi2Si2"}, "name": "ZrNi₂Si₂ on Si(110)", "semiconductor": "Si", "semiconductor_face": "(110)", "contact": "ZrNi2Si2", "contact_structure": "relaxed from COD 1530965", "contact_space_group": "I4/mmm", "spin": "none, so any magnetic order is left out", "terminating_element": null, "segregated_element": null, "method": "Periodic cells of alternating semiconductor and contact, each with two interfaces and its own orientation of the contact, which takes the strain. The learned potential PET-MAD chose each cell's endings and arrangement. Our DFT code then relaxed all but the semiconductor's middle in r²SCAN (PAW, 480 eV). A barrier joins r²SCAN's Fermi level to the bulk's HSE06 band edges through the electrostatic potential in that middle, with spin–orbit coupling in the valence edge. It and the interface energy are means of the cell's two interfaces. The interface energy is against the bulk semiconductor and the strained contact, whose strain energy is the learned potential's, at the chemical potentials given, which are in the middle of any range that is left free, and against the pure element for any added atoms. That with no reservoir has each cell at the potentials that favour it least, of those that the two crystals allow. A relaxation has settled once its forces are under 0.12 eV/Å and the next step promises under 0.03 eV, or once they are under 0.35 eV/Å and two steps have gained under 0.03 eV.", "check_against_measurements": {"summary": "This method failed its comparison with measurements on such contacts. Against published barriers of 12 compound contacts on Si and Ge, half of them sputtered nitrides and most with one reading, it was 0.30 eV off (root mean square). The difference between two contacts was 0.36 eV off, which is worse than the 0.26 eV of predicting none, and had the right sign in only 7 of 18 pairs that differ by 0.2 eV or more. Three of the nitrides, including the worst miss, had an amorphous layer at the interface, which the calculation lacks, but it fails without them too. SiGe and interface energies are unchecked. So these values are this method's, and aren't known to be a real contact's.", "properties": {}}, "notes": ["every interface is clean and at 0 K; the search lets the outer 3 to 4 Å of each crystal mix, which for a reactive metal can take up most or all of the contact, as that may be only 11 Å thick", "the search is short and can miss the lowest arrangement, and the barriers have no image lowering or band bending", "the k-mesh is shifted to leave out the zone's centre, so states at a band's very edge aren't sampled; a negative barrier means that the Fermi level lies in the band, and its size is rough", "VASP supplied the band edges' small steps from the k-mesh to the true extrema, and the spin–orbit shift"], "electron_barrier_eV": 0.51, "hole_barrier_eV": 0.61, "hse06_band_gap_eV": 1.12, "interface_energy_J_per_m2": 1.3, "interface_energy_with_no_reservoir_J_per_m2": 1.8, "values_are": "means over the cells", "cells_without_a_result": 0, "barrier_standard_error_eV": 0.07, "barrier_standard_error_is": "from the 0.14 eV by which such a contact's cells usually scatter", "chemical_potentials_against_the_elements_eV": {"Si": 0.0, "Zr": -2.12, "Ni": -1.06}, "cells": [{"contact_face": "(112)", "contact_strains_percent": [-1.1, -3.3], "area_angstrom2": 83.7, "formula": "Ni37Si139Zr18", "electron_barrier_eV": 0.62, "hole_barrier_eV": 0.5, "interface_energy_J_per_m2": 1.26, "k_mesh": [6, 2, 1], "largest_force_eV_per_angstrom": 0.062, "relaxation_settled": true, "thickest_mixed_layer_angstrom": 1.0, "contact_atoms": 90, "contact_atoms_over_3.6_angstrom_from_the_semiconductors": 59, "structure_from_the_learned_potential": {"lattice_angstrom": [[0.0, 5.44, 0.0], [-15.386, 0.0, 0.0], [-2.58, 1.403, 39.302]], "species": ["Ni", "Ni", "Ni", "Ni", "Ni", "Ni", "Zr", "Zr", "Zr", "Si", "Si", "Si", "Si", "Si", "Si", "Zr", "Zr", "Zr", "Ni", "Ni", "Ni", "Ni", "Ni", "Ni", "Si", "Si", "Si", "Si", "Si", "Si", "Si", "Si", "Si", "Si", "Si", "Si", "Si", "Si", "Si", "Si", "Si", "Si", "Si", "Si", "Si", "Si", "Si", "Si", "Si", "Si", "Si", "Si", "Si", "Si", "Si", "Si", "Si", "Si", "Si", "Si", "Si", "Si", "Si", "Si", "Si", "Si", "Si", "Si", "Si", "Si", "Si", "Si", "Si", "Si", "Si", "Si", "Si", "Si", "Si", "Si", "Si", "Si", "Si", "Si", "Si", "Si", "Si", "Si", "Si", "Si", "Si", "Si", "Si", "Si", "Si", "Si", "Si", "Si", "Si", "Si", "Si", "Si", "Si", "Si", "Si", "Si", "Si", "Si", "Si", "Si", "Si", "Si", "Si", "Si", "Si", "Si", "Si", "Si", "Si", "Si", "Si", "Si", "Si", "Si", "Si", "Si", "Si", "Si", "Si", "Si", "Ni", "Si", "Si", "Si", "Ni", "Ni", "Ni", "Ni", "Ni", "Ni", "Zr", "Zr", "Zr", "Si", "Si", "Si", "Si", "Si", "Si", "Zr", "Zr", "Zr", "Ni", "Ni", "Ni", "Ni", "Ni", "Ni", "Si", "Si", "Si", "Si", "Si", "Si", "Zr", "Zr", "Zr", "Ni", "Ni", "Ni", "Ni", "Ni", "Ni", "Si", "Si", "Si", "Si", "Si", "Si", "Zr", "Zr", "Zr", "Ni", "Ni", "Ni", "Ni", "Ni", "Ni", "Si", "Si", "Si", "Si", "Si", "Si"], "cartesian_positions_angstrom": [[-8.332, 3.13, -16.206], [-10.876, 3.13, -16.204], [-3.203, 3.113, -16.182], [-0.631, 3.116, -16.17], [-13.433, 3.101, -16.171], [-5.779, 3.099, -16.183], [-14.732, 0.422, -16.168], [-4.486, 0.423, -16.182], [-9.605, 0.414, -16.214], [-1.917, 1.4, -15.571], [-12.114, 1.426, -15.487], [-7.097, 1.424, -15.494], [-4.485, 3.536, -14.419], [-14.73, 3.539, -14.41], [-9.606, 3.483, -14.412], [-12.169, 4.537, -13.966], [-7.043, 4.534, -13.973], [-1.916, 4.555, -13.868], [-0.688, 1.86, -13.738], [-3.144, 1.857, -13.738], [-13.448, 1.827, -13.722], [-5.766, 1.825, -13.727], [-10.87, 1.803, -13.561], [-8.342, 1.797, -13.567], [-14.758, 0.137, -13.183], [-4.46, 0.132, -13.191], [-9.608, 5.437, -12.998], [-1.914, 2.588, -11.827], [-13.36, 2.756, -11.702], [-5.856, 2.753, -11.708], [-9.6, 2.382, -11.525], [-15.357, 4.078, -11.468], [-3.858, 4.074, -11.474], [-7.931, 4.044, -11.438], [-11.278, 4.034, -11.434], [-5.823, 1.384, -9.721], [-13.392, 1.383, -9.719], [-1.916, 1.427, -9.72], [-3.845, 0.067, -9.621], [-15.373, 0.07, -9.615], [-11.517, 5.399, -9.536], [-7.698, 5.4, -9.535], [-9.607, 1.271, -9.493], [-5.753, 2.705, -7.738], [-13.467, 2.706, -7.737], [-1.918, 2.768, -7.759], [-15.368, 4.117, -7.709], [-3.851, 4.118, -7.711], [-9.611, 2.726, -7.654], [-11.552, 4.056, -7.638], [-7.667, 4.054, -7.639], [-13.472, 1.366, -5.785], [-9.612, 1.348, -5.752], [-5.753, 1.366, -5.785], [-1.92, 1.385, -5.811], [-11.549, 0.006, -5.752], [-7.678, 0.005, -5.752], [-3.837, 0.006, -5.769], [-0.004, 0.006, -5.768], [-11.539, 4.08, -3.846], [-7.693, 4.08, -3.846], [-3.846, 4.08, -3.846], [0.0, 4.08, -3.846], [-9.616, 2.72, -3.846], [-5.77, 2.72, -3.846], [-1.923, 2.72, -3.846], [-13.462, 2.72, -3.846], [-9.616, 1.36, -1.923], [-5.77, 1.36, -1.923], [-1.923, 1.36, -1.923], [-13.462, 1.36, -1.923], [-7.693, 0.0, -1.923], [-3.846, 0.0, -1.923], [0.0, 0.0, -1.923], [-11.539, 0.0, -1.923], [-7.693, 4.08, 0.0], [-3.846, 4.08, 0.0], [0.0, 4.08, 0.0], [-11.539, 4.08, 0.0], [-5.77, 2.72, 0.0], [-1.923, 2.72, 0.0], [-13.462, 2.72, 0.0], [-9.616, 2.72, 0.0], [-5.77, 1.36, 1.923], [-1.923, 1.36, 1.923], [-13.462, 1.36, 1.923], [-9.616, 1.36, 1.923], [-3.846, 0.0, 1.923], [0.0, 0.0, 1.923], [-11.539, 0.0, 1.923], [-7.693, 0.0, 1.923], [-3.846, 4.08, 3.846], [0.0, 4.08, 3.846], [-11.539, 4.08, 3.846], [-7.693, 4.08, 3.846], [-1.923, 2.72, 3.846], [-13.462, 2.72, 3.846], [-9.616, 2.72, 3.846], [-5.77, 2.72, 3.846], [-1.926, 1.364, 5.78], [-13.45, 1.355, 5.76], [-9.619, 1.369, 5.81], [-5.788, 1.355, 5.759], [-0.001, 0.008, 5.756], [-11.52, -0.011, 5.782], [-7.72, -0.011, 5.782], [-3.853, 0.008, 5.755], [-5.81, 2.753, 7.652], [-13.436, 2.752, 7.654], [-3.844, 4.085, 7.668], [-0.013, 4.085, 7.669], [-11.485, 4.063, 7.711], [-7.758, 4.064, 7.712], [-1.93, 2.723, 7.715], [-9.622, 2.622, 7.829], [-5.846, 1.29, 9.469], [-13.402, 1.29, 9.472], [-3.849, 0.093, 9.523], [-15.399, 0.092, 9.525], [-11.506, 5.341, 9.681], [-7.742, 5.342, 9.682], [-1.93, 1.49, 9.735], [-9.623, 1.384, 9.952], [-4.0, 4.152, 11.388], [-15.255, 4.148, 11.389], [-5.602, 2.427, 11.481], [-13.647, 2.427, 11.483], [-11.579, 3.787, 11.534], [-7.672, 3.787, 11.535], [-1.935, 3.022, 11.732], [-9.625, 2.575, 11.943], [-14.754, 0.668, 12.934], [-4.5, 0.671, 12.936], [-9.624, 0.528, 12.926], [-5.814, 4.23, 13.116], [-13.435, 4.23, 13.116], [-3.198, 4.304, 13.54], [-0.668, 4.302, 13.544], [-10.896, 4.252, 13.578], [-8.351, 4.252, 13.579], [-12.166, 1.534, 13.732], [-7.084, 1.535, 13.737], [-1.932, 1.504, 13.912], [-14.705, 2.638, 14.268], [-4.545, 2.639, 14.271], [-9.624, 2.488, 14.273], [-6.954, 4.598, 15.262], [-12.293, 4.6, 15.261], [-1.935, 4.636, 15.417], [-14.756, 0.204, 16.013], [-4.496, 0.202, 16.019], [-9.625, 0.183, 15.993], [-10.934, 2.958, 15.995], [-8.312, 2.958, 15.996], [-0.639, 2.943, 16.038], [-3.225, 2.942, 16.042], [-13.467, 2.901, 16.09], [-5.781, 2.899, 16.094], [-1.931, 1.188, 16.644], [-7.074, 1.135, 16.561], [-12.175, 1.138, 16.557], [-4.491, 3.365, 17.848], [-9.624, 3.376, 17.782], [-14.757, 3.368, 17.843], [-7.062, 4.358, 18.373], [-12.188, 4.363, 18.366], [-1.932, 4.363, 18.401], [-3.212, 1.632, 18.417], [-8.337, 1.64, 18.356], [-13.454, 1.622, 18.37], [-5.794, 1.618, 18.377], [-10.908, 1.64, 18.353], [-0.649, 1.637, 18.415], [-4.499, 5.35, 18.985], [-9.622, 5.355, 18.952], [-14.751, 5.354, 18.978], [-7.068, 2.096, 20.163], [-12.18, 2.104, 20.153], [-1.93, 2.093, 20.2], [-9.626, 3.091, 20.749], [-14.748, 3.088, 20.774], [-4.499, 3.077, 20.769], [-5.779, 0.373, 20.763], [-10.895, 0.381, 20.742], [-0.639, 0.368, 20.773], [-8.35, 0.371, 20.75], [-13.469, 0.387, 20.753], [-3.219, 0.364, 20.774], [-7.066, 4.078, 21.327], [-12.185, 4.087, 21.306], [-1.926, 4.078, 21.346], [-9.621, 0.849, 22.539], [-14.748, 0.849, 22.552], [-4.499, 0.823, 22.56]]}, "structure_relaxed_in_r2scan": {"lattice_angstrom": [[0.0, 5.44, 0.0], [-15.386, 0.0, 0.0], [-2.584, 1.448, 39.263]], "species": ["Ni", "Ni", "Ni", "Ni", "Ni", "Ni", "Zr", "Zr", "Zr", "Si", "Si", "Si", "Si", "Si", "Si", "Zr", "Zr", "Zr", "Ni", "Ni", "Ni", "Ni", "Ni", "Ni", "Si", "Si", "Si", "Si", "Si", "Si", "Si", "Si", "Si", "Si", "Si", "Si", "Si", "Si", "Si", "Si", "Si", "Si", "Si", "Si", "Si", "Si", "Si", "Si", "Si", "Si", "Si", "Si", "Si", "Si", "Si", "Si", "Si", "Si", "Si", "Si", "Si", "Si", "Si", "Si", "Si", "Si", "Si", "Si", "Si", "Si", "Si", "Si", "Si", "Si", "Si", "Si", "Si", "Si", "Si", "Si", "Si", "Si", "Si", "Si", "Si", "Si", "Si", "Si", "Si", "Si", "Si", "Si", "Si", "Si", "Si", "Si", "Si", "Si", "Si", "Si", "Si", "Si", "Si", "Si", "Si", "Si", "Si", "Si", "Si", "Si", "Si", "Si", "Si", "Si", "Si", "Si", "Si", "Si", "Si", "Si", "Si", "Si", "Si", "Si", "Si", "Si", "Si", "Si", "Si", "Si", "Ni", "Si", "Si", "Si", "Ni", "Ni", "Ni", "Ni", "Ni", "Ni", "Zr", "Zr", "Zr", "Si", "Si", "Si", "Si", "Si", "Si", "Zr", "Zr", "Zr", "Ni", "Ni", "Ni", "Ni", "Ni", "Ni", "Si", "Si", "Si", "Si", "Si", "Si", "Zr", "Zr", "Zr", "Ni", "Ni", "Ni", "Ni", "Ni", "Ni", "Si", "Si", "Si", "Si", "Si", "Si", "Zr", "Zr", "Zr", "Ni", "Ni", "Ni", "Ni", "Ni", "Ni", "Si", "Si", "Si", "Si", "Si", "Si"], "cartesian_positions_angstrom": [[-8.337, 3.092, -16.198], [-10.87, 3.099, -16.21], [-3.208, 3.079, -16.182], [-0.626, 3.08, -16.168], [-13.435, 3.07, -16.164], [-5.776, 3.063, -16.172], [-14.728, 0.385, -16.13], [-4.484, 0.386, -16.143], [-9.603, 0.362, -16.172], [-1.917, 1.369, -15.588], [-12.11, 1.398, -15.485], [-7.095, 1.388, -15.494], [-4.482, 3.505, -14.414], [-14.73, 3.507, -14.407], [-9.612, 3.447, -14.412], [-12.163, 4.488, -13.943], [-7.047, 4.483, -13.947], [-1.916, 4.52, -13.847], [-0.698, 1.837, -13.76], [-3.134, 1.834, -13.757], [-13.434, 1.804, -13.72], [-5.779, 1.801, -13.726], [-10.862, 1.766, -13.56], [-8.353, 1.767, -13.579], [-14.766, 0.129, -13.196], [-4.452, 0.124, -13.202], [-9.604, 5.405, -13.011], [-1.912, 2.554, -11.85], [-13.349, 2.771, -11.721], [-5.863, 2.766, -11.726], [-9.604, 2.34, -11.546], [-15.358, 4.072, -11.467], [-3.856, 4.07, -11.47], [-7.975, 4.031, -11.412], [-11.238, 4.028, -11.408], [-5.841, 1.403, -9.722], [-13.375, 1.403, -9.721], [-1.916, 1.445, -9.722], [-3.849, 0.087, -9.634], [-15.368, 0.088, -9.63], [-11.508, 5.403, -9.528], [-7.706, 5.401, -9.528], [-9.607, 1.281, -9.482], [-5.756, 2.711, -7.737], [-13.464, 2.712, -7.737], [-1.918, 2.789, -7.769], [-15.363, 4.13, -7.717], [-3.858, 4.131, -7.718], [-9.61, 2.743, -7.655], [-11.555, 4.06, -7.629], [-7.665, 4.06, -7.629], [-13.474, 1.37, -5.785], [-9.612, 1.355, -5.758], [-5.751, 1.37, -5.785], [-1.92, 1.393, -5.818], [-11.549, 0.013, -5.749], [-7.676, 0.013, -5.749], [-3.836, 0.009, -5.771], [-0.004, 0.009, -5.771], [-11.539, 4.08, -3.846], [-7.693, 4.08, -3.846], [-3.846, 4.08, -3.846], [0.0, 4.08, -3.846], [-9.616, 2.72, -3.846], [-5.77, 2.72, -3.846], [-1.923, 2.72, -3.846], [-13.462, 2.72, -3.846], [-9.616, 1.36, -1.923], [-5.77, 1.36, -1.923], [-1.923, 1.36, -1.923], [-13.462, 1.36, -1.923], [-7.693, 0.0, -1.923], [-3.846, 0.0, -1.923], [0.0, 0.0, -1.923], [-11.539, 0.0, -1.923], [-7.693, 4.08, 0.0], [-3.846, 4.08, 0.0], [0.0, 4.08, 0.0], [-11.539, 4.08, 0.0], [-5.77, 2.72, 0.0], [-1.923, 2.72, 0.0], [-13.462, 2.72, 0.0], [-9.616, 2.72, 0.0], [-5.77, 1.36, 1.923], [-1.923, 1.36, 1.923], [-13.462, 1.36, 1.923], [-9.616, 1.36, 1.923], [-3.846, 0.0, 1.923], [0.0, 0.0, 1.923], [-11.539, 0.0, 1.923], [-7.693, 0.0, 1.923], [-3.846, 4.08, 3.846], [0.0, 4.08, 3.846], [-11.539, 4.08, 3.846], [-7.693, 4.08, 3.846], [-1.923, 2.72, 3.846], [-13.462, 2.72, 3.846], [-9.616, 2.72, 3.846], [-5.77, 2.72, 3.846], [-1.926, 1.37, 5.795], [-13.452, 1.36, 5.767], [-9.619, 1.368, 5.8], [-5.786, 1.36, 5.767], [-0.001, 0.012, 5.762], [-11.519, -0.009, 5.781], [-7.718, -0.008, 5.78], [-3.85, 0.012, 5.762], [-5.808, 2.77, 7.658], [-13.433, 2.77, 7.659], [-3.839, 4.102, 7.684], [-0.016, 4.102, 7.684], [-11.477, 4.066, 7.709], [-7.764, 4.066, 7.708], [-1.928, 2.736, 7.744], [-9.62, 2.612, 7.818], [-5.862, 1.302, 9.47], [-13.382, 1.301, 9.47], [-3.855, 0.119, 9.549], [-15.389, 0.118, 9.549], [-11.5, 5.341, 9.688], [-7.744, 5.34, 9.687], [-1.929, 1.52, 9.787], [-9.622, 1.398, 9.946], [-4.024, 4.151, 11.378], [-15.224, 4.15, 11.378], [-5.577, 2.399, 11.502], [-13.669, 2.4, 11.501], [-11.564, 3.78, 11.539], [-7.685, 3.777, 11.539], [-1.931, 3.098, 11.737], [-9.625, 2.553, 11.949], [-14.746, 0.659, 12.945], [-4.502, 0.661, 12.946], [-9.626, 0.539, 12.992], [-5.819, 4.208, 13.077], [-13.43, 4.206, 13.077], [-3.205, 4.302, 13.531], [-0.659, 4.3, 13.531], [-10.904, 4.262, 13.581], [-8.346, 4.261, 13.581], [-12.158, 1.528, 13.724], [-7.093, 1.53, 13.72], [-1.931, 1.496, 13.889], [-14.701, 2.638, 14.265], [-4.549, 2.641, 14.265], [-9.626, 2.514, 14.286], [-6.947, 4.577, 15.252], [-12.303, 4.576, 15.253], [-1.931, 4.624, 15.389], [-14.757, 0.207, 16.014], [-4.492, 0.206, 16.011], [-9.626, 0.174, 15.979], [-10.941, 2.954, 16.005], [-8.31, 2.955, 16.004], [-0.64, 2.937, 16.029], [-3.222, 2.936, 16.027], [-13.477, 2.892, 16.099], [-5.775, 2.891, 16.097], [-1.932, 1.183, 16.62], [-7.071, 1.13, 16.533], [-12.179, 1.132, 16.536], [-4.488, 3.346, 17.834], [-9.625, 3.364, 17.778], [-14.761, 3.347, 17.839], [-7.058, 4.346, 18.378], [-12.192, 4.35, 18.364], [-1.932, 4.356, 18.393], [-3.21, 1.618, 18.399], [-8.334, 1.632, 18.332], [-13.449, 1.602, 18.361], [-5.801, 1.603, 18.361], [-10.914, 1.633, 18.336], [-0.654, 1.618, 18.397], [-4.498, 5.345, 18.959], [-9.624, 5.36, 18.938], [-14.753, 5.346, 18.962], [-7.071, 2.087, 20.142], [-12.179, 2.098, 20.138], [-1.932, 2.085, 20.176], [-9.626, 3.101, 20.734], [-14.752, 3.09, 20.756], [-4.5, 3.075, 20.745], [-5.776, 0.371, 20.73], [-10.891, 0.387, 20.73], [-0.639, 0.371, 20.752], [-8.355, 0.376, 20.729], [-13.478, 0.395, 20.736], [-3.225, 0.36, 20.746], [-7.07, 4.082, 21.3], [-12.186, 4.092, 21.276], [-1.927, 4.08, 21.32], [-9.618, 0.847, 22.523], [-14.757, 0.854, 22.536], [-4.501, 0.82, 22.532]]}}, {"contact_face": "(001)", "contact_strains_percent": [2.6, -3.3], "area_angstrom2": 83.7, "formula": "Ni48Si150Zr18", "electron_barrier_eV": 0.59, "hole_barrier_eV": 0.53, "interface_energy_J_per_m2": 1.34, "k_mesh": [6, 2, 1], "largest_force_eV_per_angstrom": 0.05, "relaxation_settled": true, "thickest_mixed_layer_angstrom": 0.0, "contact_atoms": 102, "contact_atoms_over_3.6_angstrom_from_the_semiconductors": 66, "structure_from_the_learned_potential": {"lattice_angstrom": [[0.0, 5.44, 0.0], [-15.386, 0.0, 0.0], [7.032, -2.741, 42.846]], "species": ["Zr", "Zr", "Zr", "Zr", "Zr", "Zr", "Si", "Si", "Si", "Si", "Si", "Si", "Ni", "Ni", "Ni", "Ni", "Ni", "Ni", "Ni", "Ni", "Ni", "Ni", "Ni", "Ni", "Si", "Si", "Si", "Si", "Si", "Si", "Si", "Si", "Si", "Si", "Si", "Si", "Si", "Si", "Si", "Si", "Si", "Si", "Si", "Si", "Si", "Si", "Si", "Si", "Si", "Si", "Si", "Si", "Si", "Si", "Si", "Si", "Si", "Si", "Si", "Si", "Si", "Si", "Si", "Si", "Si", "Si", "Si", "Si", "Si", "Si", "Si", "Si", "Si", "Si", "Si", "Si", "Si", "Si", "Si", "Si", "Si", "Si", "Si", "Si", "Si", "Si", "Si", "Si", "Si", "Si", "Si", "Si", "Si", "Si", "Si", "Si", "Si", "Si", "Si", "Si", "Si", "Si", "Si", "Si", "Si", "Si", "Si", "Si", "Si", "Si", "Si", "Si", "Si", "Si", "Si", "Si", "Si", "Si", "Si", "Si", "Si", "Si", "Si", "Si", "Si", "Si", "Si", "Si", "Si", "Si", "Si", "Si", "Si", "Si", "Si", "Si", "Si", "Si", "Ni", "Ni", "Ni", "Ni", "Ni", "Ni", "Ni", "Ni", "Ni", "Ni", "Ni", "Ni", "Si", "Si", "Si", "Si", "Si", "Si", "Zr", "Zr", "Zr", "Zr", "Zr", "Zr", "Si", "Si", "Si", "Si", "Si", "Si", "Ni", "Ni", "Ni", "Ni", "Ni", "Ni", "Ni", "Ni", "Ni", "Ni", "Ni", "Ni", "Si", "Si", "Si", "Si", "Si", "Si", "Zr", "Zr", "Zr", "Zr", "Zr", "Zr", "Si", "Si", "Si", "Si", "Si", "Si", "Ni", "Ni", "Ni", "Ni", "Ni", "Ni", "Ni", "Ni", "Ni", "Ni", "Ni", "Ni", "Si", "Si", "Si", "Si", "Si", "Si"], "cartesian_positions_angstrom": [[-12.009, 4.787, -15.647], [-9.438, 2.07, -15.65], [-14.565, 2.062, -15.625], [-6.872, 4.787, -15.626], [-4.31, 2.069, -15.612], [-1.743, 4.785, -15.597], [-6.872, 2.074, -14.495], [-14.578, 4.763, -14.478], [-4.3, 4.78, -14.468], [-9.447, 4.777, -14.479], [-1.734, 2.066, -14.458], [-12.017, 2.085, -14.458], [-10.723, 0.709, -13.278], [-10.723, 3.43, -13.204], [-8.178, 0.727, -13.209], [-13.258, 0.665, -13.194], [-3.041, 0.714, -13.169], [-0.417, 0.723, -13.158], [-8.201, 3.407, -13.165], [-5.629, 0.675, -13.127], [-13.246, 3.47, -13.123], [-5.632, 3.464, -13.122], [-3.005, 3.431, -13.119], [-0.418, 3.381, -13.1], [-9.569, 2.05, -11.863], [-11.866, 4.808, -11.844], [-4.341, 2.075, -11.791], [-14.357, 2.052, -11.783], [-7.051, 4.779, -11.786], [-6.932, 2.087, -11.735], [-1.709, 2.047, -11.733], [-14.648, 4.769, -11.725], [-4.217, 4.756, -11.722], [-11.624, 0.106, -9.632], [-9.59, 1.314, -9.638], [-5.735, 1.535, -9.632], [-13.576, 1.476, -9.569], [-7.586, 5.451, -9.577], [-1.867, 1.237, -9.562], [-3.891, 0.027, -9.527], [-15.292, 5.356, -9.513], [-9.618, 2.745, -7.755], [-11.547, 4.119, -7.739], [-1.911, 2.685, -7.696], [-7.684, 4.086, -7.684], [-5.766, 2.771, -7.666], [-3.83, 4.057, -7.668], [-13.45, 2.759, -7.64], [-15.381, 4.029, -7.623], [-13.445, 1.346, -5.761], [-9.618, 1.392, -5.797], [-5.767, 1.349, -5.777], [-1.925, 1.356, -5.756], [-11.52, -0.0, -5.779], [-7.704, 0.016, -5.768], [-3.839, -0.004, -5.76], [-0.002, 0.01, -5.753], [-11.539, 4.08, -3.846], [-7.693, 4.08, -3.846], [-3.846, 4.08, -3.846], [0.0, 4.08, -3.846], [-9.616, 2.72, -3.846], [-5.77, 2.72, -3.846], [-1.923, 2.72, -3.846], [-13.462, 2.72, -3.846], [-9.616, 1.36, -1.923], [-5.77, 1.36, -1.923], [-1.923, 1.36, -1.923], [-13.462, 1.36, -1.923], [-7.693, 0.0, -1.923], [-3.846, 0.0, -1.923], [0.0, 0.0, -1.923], [-11.539, 0.0, -1.923], [-7.693, 4.08, 0.0], [-3.846, 4.08, 0.0], [0.0, 4.08, 0.0], [-11.539, 4.08, 0.0], [-5.77, 2.72, 0.0], [-1.923, 2.72, 0.0], [-13.462, 2.72, 0.0], [-9.616, 2.72, 0.0], [-5.77, 1.36, 1.923], [-1.923, 1.36, 1.923], [-13.462, 1.36, 1.923], [-9.616, 1.36, 1.923], [-3.846, 0.0, 1.923], [0.0, 0.0, 1.923], [-11.539, 0.0, 1.923], [-7.693, 0.0, 1.923], [-3.846, 4.08, 3.846], [0.0, 4.08, 3.846], [-11.539, 4.08, 3.846], [-7.693, 4.08, 3.846], [-1.923, 2.72, 3.846], [-13.462, 2.72, 3.846], [-9.616, 2.72, 3.846], [-5.77, 2.72, 3.846], [-1.932, 1.35, 5.759], [-13.462, 1.353, 5.76], [-9.613, 1.362, 5.777], [-5.777, 1.362, 5.775], [-0.005, 0.003, 5.761], [-11.537, -0.003, 5.771], [-7.697, -0.002, 5.779], [-3.856, -0.007, 5.781], [-13.475, 2.721, 7.672], [-15.398, 4.069, 7.671], [-11.533, 4.059, 7.685], [-1.925, 2.704, 7.68], [-5.791, 2.728, 7.7], [-3.852, 4.057, 7.707], [-9.608, 2.715, 7.712], [-7.704, 4.103, 7.727], [-13.476, 1.296, 9.539], [-11.543, 0.028, 9.567], [-3.858, 0.035, 9.594], [-1.921, 1.32, 9.586], [-5.776, 1.351, 9.609], [-15.388, 5.388, 9.618], [-9.639, 1.385, 9.666], [-7.711, 0.012, 9.684], [-13.388, 2.616, 11.435], [-1.982, 2.722, 11.452], [-15.348, 3.936, 11.484], [-11.671, 4.174, 11.492], [-5.685, 2.712, 11.505], [-3.83, 4.23, 11.558], [-9.718, 2.806, 11.562], [-7.686, 4.015, 11.564], [-2.314, 2.013, 13.648], [-12.744, 2.025, 13.651], [-15.196, 4.747, 13.655], [-5.031, 4.787, 13.663], [-12.457, 4.751, 13.707], [-5.152, 2.036, 13.715], [-2.437, 4.771, 13.716], [-9.967, 2.066, 13.772], [-7.667, 4.752, 13.79], [-13.902, 0.639, 15.028], [-3.728, 0.724, 15.045], [-1.101, 0.69, 15.047], [-11.348, 0.726, 15.051], [-3.726, 3.372, 15.053], [-13.901, 3.422, 15.08], [-6.299, 0.665, 15.1], [-1.138, 3.41, 15.094], [-11.358, 3.364, 15.121], [-8.822, 0.69, 15.134], [-6.275, 3.427, 15.136], [-8.822, 3.407, 15.206], [-10.115, 4.783, 16.385], [-15.218, 4.763, 16.384], [-2.397, 2.038, 16.395], [-7.546, 2.038, 16.406], [-12.677, 2.024, 16.405], [-4.967, 4.772, 16.421], [-15.226, 2.043, 17.521], [-2.408, 4.768, 17.533], [-4.971, 2.046, 17.545], [-12.664, 4.762, 17.545], [-10.107, 2.046, 17.567], [-7.537, 4.77, 17.571], [-2.405, 2.045, 18.707], [-15.23, 4.767, 18.702], [-7.535, 2.044, 18.718], [-4.968, 4.768, 18.725], [-12.672, 2.04, 18.717], [-10.108, 4.769, 18.708], [-3.685, 0.688, 19.964], [-1.124, 3.406, 19.955], [-8.822, 0.684, 19.973], [-6.253, 3.405, 19.971], [-13.95, 0.68, 19.964], [-11.386, 3.404, 19.965], [-3.685, 3.402, 19.964], [-1.124, 0.684, 19.959], [-8.822, 3.407, 19.97], [-6.253, 0.685, 19.976], [-13.949, 3.407, 19.961], [-11.386, 0.685, 19.972], [-4.97, 2.046, 21.228], [-2.404, 4.764, 21.221], [-10.103, 2.047, 21.23], [-7.538, 4.764, 21.229], [-15.23, 2.046, 21.221], [-12.667, 4.763, 21.228], [-7.538, 2.046, 22.386], [-4.972, 4.766, 22.384], [-12.665, 2.046, 22.383], [-10.102, 4.766, 22.385], [-2.407, 2.046, 22.382], [-15.228, 4.766, 22.382], [-4.974, 2.046, 23.546], [-2.408, 4.764, 23.54], [-10.104, 2.046, 23.55], [-7.54, 4.763, 23.548], [-15.227, 2.046, 23.541], [-12.663, 4.764, 23.548], [-6.256, 0.683, 24.803], [-3.69, 3.406, 24.803], [-11.381, 0.682, 24.814], [-8.822, 3.405, 24.813], [-1.123, 0.684, 24.796], [-13.942, 3.4, 24.808], [-6.256, 3.405, 24.81], [-3.69, 0.684, 24.8], [-11.381, 3.407, 24.818], [-8.822, 0.681, 24.809], [-1.122, 3.405, 24.801], [-13.941, 0.69, 24.808], [-7.542, 2.04, 26.056], [-4.975, 4.768, 26.065], [-12.66, 2.045, 26.065], [-10.1, 4.767, 26.071], [-2.402, 2.043, 26.054], [-15.222, 4.767, 26.047]]}, "structure_relaxed_in_r2scan": {"lattice_angstrom": [[0.0, 5.44, 0.0], [-15.386, 0.0, 0.0], [7.029, -2.746, 42.854]], "species": ["Zr", "Zr", "Zr", "Zr", "Zr", "Zr", "Si", "Si", "Si", "Si", "Si", "Si", "Ni", "Ni", "Ni", "Ni", "Ni", "Ni", "Ni", "Ni", "Ni", "Ni", "Ni", "Ni", "Si", "Si", "Si", "Si", "Si", "Si", "Si", "Si", "Si", "Si", "Si", "Si", "Si", "Si", "Si", "Si", "Si", "Si", "Si", "Si", "Si", "Si", "Si", "Si", "Si", "Si", "Si", "Si", "Si", "Si", "Si", "Si", "Si", "Si", "Si", "Si", "Si", "Si", "Si", "Si", "Si", "Si", "Si", "Si", "Si", "Si", "Si", "Si", "Si", "Si", "Si", "Si", "Si", "Si", "Si", "Si", "Si", "Si", "Si", "Si", "Si", "Si", "Si", "Si", "Si", "Si", "Si", "Si", "Si", "Si", "Si", "Si", "Si", "Si", "Si", "Si", "Si", "Si", "Si", "Si", "Si", "Si", "Si", "Si", "Si", "Si", "Si", "Si", "Si", "Si", "Si", "Si", "Si", "Si", "Si", "Si", "Si", "Si", "Si", "Si", "Si", "Si", "Si", "Si", "Si", "Si", "Si", "Si", "Si", "Si", "Si", "Si", "Si", "Si", "Ni", "Ni", "Ni", "Ni", "Ni", "Ni", "Ni", "Ni", "Ni", "Ni", "Ni", "Ni", "Si", "Si", "Si", "Si", "Si", "Si", "Zr", "Zr", "Zr", "Zr", "Zr", "Zr", "Si", "Si", "Si", "Si", "Si", "Si", "Ni", "Ni", "Ni", "Ni", "Ni", "Ni", "Ni", "Ni", "Ni", "Ni", "Ni", "Ni", "Si", "Si", "Si", "Si", "Si", "Si", "Zr", "Zr", "Zr", "Zr", "Zr", "Zr", "Si", "Si", "Si", "Si", "Si", "Si", "Ni", "Ni", "Ni", "Ni", "Ni", "Ni", "Ni", "Ni", "Ni", "Ni", "Ni", "Ni", "Si", "Si", "Si", "Si", "Si", "Si"], "cartesian_positions_angstrom": [[-12.008, 4.784, -15.635], [-9.43, 2.08, -15.634], [-14.566, 2.072, -15.617], [-6.868, 4.792, -15.62], [-4.299, 2.079, -15.609], [-1.744, 4.79, -15.621], [-6.872, 2.072, -14.493], [-14.58, 4.775, -14.49], [-4.305, 4.801, -14.48], [-9.446, 4.797, -14.486], [-1.719, 2.063, -14.479], [-12.013, 2.079, -14.47], [-10.726, 0.718, -13.264], [-10.725, 3.43, -13.213], [-8.189, 0.739, -13.179], [-13.256, 0.662, -13.177], [-3.028, 0.727, -13.179], [-0.394, 0.744, -13.139], [-8.206, 3.42, -13.188], [-5.631, 0.685, -13.104], [-13.248, 3.476, -13.137], [-5.638, 3.491, -13.115], [-2.977, 3.457, -13.18], [-0.386, 3.359, -13.098], [-9.558, 2.08, -11.866], [-11.862, 4.789, -11.856], [-4.312, 2.114, -11.828], [-14.338, 2.066, -11.782], [-7.052, 4.777, -11.792], [-6.913, 2.124, -11.728], [-1.74, 2.069, -11.757], [-14.664, 4.76, -11.725], [-4.202, 4.755, -11.747], [-11.618, 0.095, -9.64], [-9.579, 1.317, -9.64], [-5.769, 1.516, -9.632], [-13.574, 1.474, -9.57], [-7.59, 5.424, -9.561], [-1.885, 1.249, -9.574], [-3.91, 0.023, -9.532], [-15.304, 5.358, -9.513], [-9.624, 2.729, -7.746], [-11.548, 4.117, -7.739], [-1.92, 2.678, -7.696], [-7.69, 4.062, -7.673], [-5.775, 2.738, -7.655], [-3.845, 4.043, -7.672], [-13.454, 2.759, -7.641], [-15.392, 4.027, -7.621], [-13.447, 1.345, -5.764], [-9.626, 1.385, -5.792], [-5.77, 1.338, -5.77], [-1.929, 1.353, -5.757], [-11.523, -0.005, -5.78], [-7.712, 0.008, -5.771], [-3.839, -0.012, -5.767], [-0.005, 0.01, -5.756], [-11.539, 4.08, -3.846], [-7.693, 4.08, -3.846], [-3.846, 4.08, -3.846], [0.0, 4.08, -3.846], [-9.616, 2.72, -3.846], [-5.77, 2.72, -3.846], [-1.923, 2.72, -3.846], [-13.462, 2.72, -3.846], [-9.616, 1.36, -1.923], [-5.77, 1.36, -1.923], [-1.923, 1.36, -1.923], [-13.462, 1.36, -1.923], [-7.693, 0.0, -1.923], [-3.846, 0.0, -1.923], [0.0, 0.0, -1.923], [-11.539, 0.0, -1.923], [-7.693, 4.08, 0.0], [-3.846, 4.08, 0.0], [0.0, 4.08, 0.0], [-11.539, 4.08, 0.0], [-5.77, 2.72, 0.0], [-1.923, 2.72, 0.0], [-13.462, 2.72, 0.0], [-9.616, 2.72, 0.0], [-5.77, 1.36, 1.923], [-1.923, 1.36, 1.923], [-13.462, 1.36, 1.923], [-9.616, 1.36, 1.923], [-3.846, 0.0, 1.923], [0.0, 0.0, 1.923], [-11.539, 0.0, 1.923], [-7.693, 0.0, 1.923], [-3.846, 4.08, 3.846], [0.0, 4.08, 3.846], [-11.539, 4.08, 3.846], [-7.693, 4.08, 3.846], [-1.923, 2.72, 3.846], [-13.462, 2.72, 3.846], [-9.616, 2.72, 3.846], [-5.77, 2.72, 3.846], [-1.932, 1.348, 5.761], [-13.462, 1.352, 5.762], [-9.613, 1.358, 5.776], [-5.779, 1.36, 5.776], [-0.005, 0.001, 5.764], [-11.535, -0.006, 5.772], [-7.697, -0.005, 5.778], [-3.856, -0.012, 5.782], [-13.475, 2.722, 7.672], [-15.399, 4.066, 7.672], [-11.53, 4.058, 7.688], [-1.921, 2.696, 7.682], [-5.797, 2.722, 7.701], [-3.853, 4.046, 7.701], [-9.606, 2.71, 7.709], [-7.709, 4.101, 7.724], [-13.482, 1.299, 9.538], [-11.544, 0.031, 9.566], [-3.859, 0.01, 9.583], [-1.927, 1.311, 9.589], [-5.774, 1.334, 9.602], [-15.391, 5.383, 9.615], [-9.636, 1.387, 9.664], [-7.71, 0.004, 9.677], [-13.395, 2.624, 11.434], [-1.996, 2.722, 11.451], [-15.361, 3.954, 11.493], [-11.666, 4.181, 11.493], [-5.675, 2.699, 11.49], [-3.844, 4.228, 11.562], [-9.71, 2.803, 11.564], [-7.671, 4.024, 11.566], [-2.307, 2.016, 13.666], [-12.756, 2.021, 13.646], [-15.222, 4.77, 13.677], [-5.016, 4.822, 13.656], [-12.436, 4.767, 13.705], [-5.144, 2.038, 13.716], [-2.418, 4.813, 13.741], [-9.96, 2.049, 13.776], [-7.655, 4.779, 13.796], [-13.871, 0.622, 15.02], [-3.734, 0.748, 15.04], [-1.08, 0.711, 15.096], [-11.344, 0.737, 15.06], [-3.727, 3.386, 15.028], [-13.879, 3.44, 15.061], [-6.302, 0.683, 15.112], [-1.128, 3.428, 15.095], [-11.354, 3.362, 15.099], [-8.824, 0.692, 15.137], [-6.285, 3.436, 15.106], [-8.824, 3.414, 15.187], [-10.112, 4.777, 16.392], [-15.206, 4.761, 16.396], [-2.403, 2.061, 16.402], [-7.545, 2.055, 16.41], [-12.676, 2.034, 16.411], [-4.971, 4.771, 16.416], [-15.226, 2.047, 17.54], [-2.398, 4.777, 17.53], [-4.968, 2.049, 17.541], [-12.664, 4.768, 17.536], [-10.109, 2.041, 17.561], [-7.533, 4.778, 17.556], [-2.412, 2.051, 18.726], [-15.222, 4.768, 18.721], [-7.529, 2.048, 18.732], [-4.966, 4.77, 18.73], [-12.665, 2.043, 18.73], [-10.106, 4.767, 18.723], [-3.689, 0.692, 19.974], [-1.124, 3.41, 19.958], [-8.819, 0.686, 19.973], [-6.254, 3.411, 19.976], [-13.948, 0.684, 19.972], [-11.384, 3.407, 19.973], [-3.69, 3.408, 19.975], [-1.124, 0.687, 19.959], [-8.819, 3.407, 19.97], [-6.255, 0.684, 19.982], [-13.948, 3.407, 19.966], [-11.384, 0.685, 19.98], [-4.973, 2.05, 21.223], [-2.405, 4.768, 21.219], [-10.101, 2.048, 21.222], [-7.54, 4.764, 21.224], [-15.23, 2.048, 21.217], [-12.666, 4.763, 21.223], [-7.538, 2.045, 22.39], [-4.968, 4.768, 22.391], [-12.665, 2.047, 22.392], [-10.101, 4.765, 22.392], [-2.404, 2.046, 22.378], [-15.226, 4.767, 22.377], [-4.97, 2.048, 23.557], [-2.408, 4.765, 23.551], [-10.105, 2.047, 23.556], [-7.54, 4.761, 23.554], [-15.23, 2.047, 23.551], [-12.665, 4.766, 23.553], [-6.254, 0.684, 24.794], [-3.69, 3.409, 24.805], [-11.383, 0.684, 24.813], [-8.822, 3.403, 24.808], [-1.125, 0.684, 24.796], [-13.945, 3.406, 24.801], [-6.255, 3.405, 24.802], [-3.69, 0.684, 24.805], [-11.384, 3.408, 24.816], [-8.821, 0.684, 24.801], [-1.124, 3.41, 24.797], [-13.944, 0.689, 24.8], [-7.537, 2.041, 26.044], [-4.98, 4.765, 26.055], [-12.67, 2.047, 26.05], [-10.095, 4.766, 26.052], [-2.402, 2.048, 26.043], [-15.222, 4.768, 26.046]]}}, {"contact_face": "(112)", "contact_strains_percent": [4.9, 2.6], "area_angstrom2": 62.8, "formula": "Ni24Si102Zr12", "electron_barrier_eV": 0.49, "hole_barrier_eV": 0.63, "interface_energy_J_per_m2": 1.15, "k_mesh": [6, 2, 1], "largest_force_eV_per_angstrom": 0.037, "relaxation_settled": true, "thickest_mixed_layer_angstrom": 0.0, "contact_atoms": 60, "contact_atoms_over_3.6_angstrom_from_the_semiconductors": 40, "structure_from_the_learned_potential": {"lattice_angstrom": [[0.0, 5.44, 0.0], [-11.539, 0.0, 0.0], [4.836, -2.727, 38.726]], "species": ["Ni", "Ni", "Ni", "Ni", "Zr", "Zr", "Si", "Si", "Si", "Si", "Zr", "Zr", "Ni", "Ni", "Ni", "Ni", "Si", "Si", "Si", "Si", "Si", "Si", "Si", "Si", "Si", "Si", "Si", "Si", "Si", "Si", "Si", "Si", "Si", "Si", "Si", "Si", "Si", "Si", "Si", "Si", "Si", "Si", "Si", "Si", "Si", "Si", "Si", "Si", "Si", "Si", "Si", "Si", "Si", "Si", "Si", "Si", "Si", "Si", "Si", "Si", "Si", "Si", "Si", "Si", "Si", "Si", "Si", "Si", "Si", "Si", "Si", "Si", "Si", "Si", "Si", "Si", "Si", "Si", "Si", "Si", "Si", "Si", "Si", "Si", "Si", "Si", "Si", "Si", "Si", "Si", "Si", "Si", "Si", "Si", "Si", "Si", "Si", "Si", "Ni", "Ni", "Ni", "Ni", "Zr", "Zr", "Si", "Si", "Si", "Si", "Zr", "Zr", "Ni", "Ni", "Ni", "Ni", "Si", "Si", "Si", "Si", "Zr", "Zr", "Ni", "Ni", "Ni", "Ni", "Si", "Si", "Si", "Si", "Zr", "Zr", "Ni", "Ni", "Ni", "Ni", "Si", "Si", "Si", "Si"], "cartesian_positions_angstrom": [[-2.361, 2.01, -15.968], [-8.135, 4.756, -15.965], [-2.346, 4.678, -15.95], [-8.113, 2.087, -15.948], [-5.234, 0.613, -15.948], [-11.008, 0.713, -15.946], [-6.308, 3.389, -15.429], [-0.538, 3.379, -15.43], [-2.782, 0.572, -14.187], [-8.552, 0.755, -14.182], [-3.879, 3.202, -13.854], [-9.653, 3.56, -13.854], [-1.089, 1.984, -13.722], [-6.859, 4.786, -13.719], [-6.653, 2.035, -13.626], [-0.893, 4.726, -13.62], [-4.978, 0.499, -13.068], [-10.753, 0.835, -13.064], [-1.888, 2.938, -11.797], [-7.666, 3.887, -11.778], [-5.724, 2.539, -11.55], [-11.476, 4.28, -11.544], [-4.012, 4.221, -11.426], [-9.771, 2.594, -11.412], [-1.912, 1.506, -9.756], [-7.685, 5.319, -9.749], [-5.784, 1.287, -9.59], [-0.016, 0.092, -9.585], [-3.796, 0.072, -9.53], [-9.566, 1.305, -9.517], [-1.917, 2.726, -7.726], [-7.684, 4.09, -7.726], [-5.776, 2.718, -7.707], [-0.008, 4.098, -7.706], [-3.831, 4.078, -7.669], [-9.601, 2.741, -7.662], [-1.917, 1.364, -5.79], [-9.614, 1.361, -5.761], [-5.766, 1.368, -5.774], [0.001, 0.0, -5.769], [-7.687, 0.004, -5.785], [-3.844, 0.006, -5.758], [0.0, 4.08, -3.846], [-7.693, 4.08, -3.846], [-3.846, 4.08, -3.846], [-9.616, 2.72, -3.846], [-5.77, 2.72, -3.846], [-1.923, 2.72, -3.846], [-9.616, 1.36, -1.923], [-5.77, 1.36, -1.923], [-1.923, 1.36, -1.923], [-7.693, 0.0, -1.923], [-3.846, 0.0, -1.923], [0.0, 0.0, -1.923], [-7.693, 4.08, 0.0], [-3.846, 4.08, 0.0], [0.0, 4.08, 0.0], [-5.77, 2.72, 0.0], [-1.923, 2.72, 0.0], [-9.616, 2.72, 0.0], [-5.77, 1.36, 1.923], [-1.923, 1.36, 1.923], [-9.616, 1.36, 1.923], [-3.846, 0.0, 1.923], [0.0, 0.0, 1.923], [-7.693, 0.0, 1.923], [-3.846, 4.08, 3.846], [0.0, 4.08, 3.846], [-7.693, 4.08, 3.846], [-1.923, 2.72, 3.846], [-9.616, 2.72, 3.846], [-5.77, 2.72, 3.846], [-1.929, 1.356, 5.786], [-9.618, 1.36, 5.77], [-5.771, 1.354, 5.758], [-0.002, -0.002, 5.762], [-7.699, -0.004, 5.79], [-3.849, -0.008, 5.774], [-0.014, 4.062, 7.667], [-5.784, 2.725, 7.664], [-3.837, 4.082, 7.707], [-9.61, 2.702, 7.707], [-7.701, 4.074, 7.726], [-1.93, 2.71, 7.726], [-5.819, 1.286, 9.518], [-0.05, 0.056, 9.525], [-3.831, 0.075, 9.586], [-9.601, 1.27, 9.589], [-7.702, 5.299, 9.75], [-1.932, 1.486, 9.752], [-5.608, 2.577, 11.413], [-11.374, 4.203, 11.42], [-3.899, 4.259, 11.545], [-9.664, 2.52, 11.55], [-7.717, 3.865, 11.783], [-1.949, 2.914, 11.79], [-4.624, 0.83, 13.06], [-10.396, 0.494, 13.062], [-2.948, 4.722, 13.621], [-8.717, 2.035, 13.625], [-8.52, 4.783, 13.72], [-2.748, 1.977, 13.72], [-11.492, 3.198, 13.852], [-5.723, 3.553, 13.853], [-6.822, 0.748, 14.181], [-1.053, 0.567, 14.184], [-3.298, 3.373, 15.432], [-9.067, 3.384, 15.433], [-4.368, 0.704, 15.941], [-10.139, 0.61, 15.943], [-7.255, 2.081, 15.947], [-1.486, 4.672, 15.948], [-7.238, 4.752, 15.965], [-1.469, 2.002, 15.966], [-11.195, 3.351, 16.551], [-5.425, 3.4, 16.551], [-7.755, 0.684, 17.689], [-1.986, 0.629, 17.69], [-3.036, 3.369, 18.226], [-8.805, 3.386, 18.226], [-5.944, 4.788, 18.246], [-0.162, 4.759, 18.241], [-5.933, 1.993, 18.241], [-0.176, 1.964, 18.246], [-9.885, 0.653, 18.753], [-4.116, 0.659, 18.753], [-6.423, 3.38, 19.973], [-0.655, 3.373, 19.972], [-1.733, 0.665, 20.496], [-7.502, 0.649, 20.495], [-4.589, 2.067, 20.479], [-10.372, 2.039, 20.483], [-4.603, 4.712, 20.485], [-10.36, 4.684, 20.479], [-8.554, 3.348, 21.036], [-2.784, 3.402, 21.037], [-5.114, 0.68, 22.175], [-10.884, 0.63, 22.174]]}, "structure_relaxed_in_r2scan": {"lattice_angstrom": [[0.0, 5.44, 0.0], [-11.539, 0.0, 0.0], [4.881, -2.727, 38.702]], "species": ["Ni", "Ni", "Ni", "Ni", "Zr", "Zr", "Si", "Si", "Si", "Si", "Zr", "Zr", "Ni", "Ni", "Ni", "Ni", "Si", "Si", "Si", "Si", "Si", "Si", "Si", "Si", "Si", "Si", "Si", "Si", "Si", "Si", "Si", "Si", "Si", "Si", "Si", "Si", "Si", "Si", "Si", "Si", "Si", "Si", "Si", "Si", "Si", "Si", "Si", "Si", "Si", "Si", "Si", "Si", "Si", "Si", "Si", "Si", "Si", "Si", "Si", "Si", "Si", "Si", "Si", "Si", "Si", "Si", "Si", "Si", "Si", "Si", "Si", "Si", "Si", "Si", "Si", "Si", "Si", "Si", "Si", "Si", "Si", "Si", "Si", "Si", "Si", "Si", "Si", "Si", "Si", "Si", "Si", "Si", "Si", "Si", "Si", "Si", "Si", "Si", "Ni", "Ni", "Ni", "Ni", "Zr", "Zr", "Si", "Si", "Si", "Si", "Zr", "Zr", "Ni", "Ni", "Ni", "Ni", "Si", "Si", "Si", "Si", "Zr", "Zr", "Ni", "Ni", "Ni", "Ni", "Si", "Si", "Si", "Si", "Zr", "Zr", "Ni", "Ni", "Ni", "Ni", "Si", "Si", "Si", "Si"], "cartesian_positions_angstrom": [[-2.373, 2.022, -15.95], [-8.145, 4.753, -15.95], [-2.379, 4.684, -15.936], [-8.147, 2.089, -15.934], [-5.238, 0.609, -15.928], [-11.01, 0.724, -15.926], [-6.322, 3.379, -15.41], [-0.552, 3.396, -15.409], [-2.794, 0.588, -14.175], [-8.564, 0.746, -14.172], [-3.885, 3.193, -13.838], [-9.657, 3.581, -13.837], [-1.08, 1.985, -13.706], [-6.848, 4.791, -13.707], [-6.685, 2.062, -13.603], [-0.92, 4.712, -13.601], [-4.974, 0.523, -13.056], [-10.746, 0.818, -13.05], [-1.883, 2.961, -11.796], [-7.656, 3.84, -11.787], [-5.694, 2.517, -11.547], [-11.455, 4.285, -11.545], [-4.008, 4.226, -11.422], [-9.773, 2.573, -11.415], [-1.913, 1.517, -9.776], [-7.684, 5.289, -9.774], [-5.778, 1.27, -9.588], [-0.009, 0.094, -9.586], [-3.785, 0.063, -9.517], [-9.555, 1.299, -9.511], [-1.91, 2.715, -7.731], [-7.68, 4.091, -7.73], [-5.778, 2.712, -7.711], [-0.009, 4.095, -7.708], [-3.824, 4.062, -7.67], [-9.595, 2.744, -7.668], [-1.916, 1.358, -5.791], [-9.613, 1.362, -5.763], [-5.764, 1.368, -5.774], [0.004, -0.003, -5.771], [-7.684, 0.006, -5.789], [-3.844, 0.0, -5.762], [0.0, 4.08, -3.846], [-7.693, 4.08, -3.846], [-3.846, 4.08, -3.846], [-9.616, 2.72, -3.846], [-5.77, 2.72, -3.846], [-1.923, 2.72, -3.846], [-9.616, 1.36, -1.923], [-5.77, 1.36, -1.923], [-1.923, 1.36, -1.923], [-7.693, 0.0, -1.923], [-3.846, 0.0, -1.923], [0.0, 0.0, -1.923], [-7.693, 4.08, 0.0], [-3.846, 4.08, 0.0], [0.0, 4.08, 0.0], [-5.77, 2.72, 0.0], [-1.923, 2.72, 0.0], [-9.616, 2.72, 0.0], [-5.77, 1.36, 1.923], [-1.923, 1.36, 1.923], [-9.616, 1.36, 1.923], [-3.846, 0.0, 1.923], [0.0, 0.0, 1.923], [-7.693, 0.0, 1.923], [-3.846, 4.08, 3.846], [0.0, 4.08, 3.846], [-7.693, 4.08, 3.846], [-1.923, 2.72, 3.846], [-9.616, 2.72, 3.846], [-5.77, 2.72, 3.846], [-1.932, 1.353, 5.789], [-9.621, 1.364, 5.772], [-5.773, 1.358, 5.762], [-0.002, -0.003, 5.763], [-7.702, 0.002, 5.791], [-3.852, -0.007, 5.773], [-0.023, 4.056, 7.67], [-5.791, 2.739, 7.667], [-3.837, 4.088, 7.71], [-9.608, 2.706, 7.71], [-7.706, 4.084, 7.732], [-1.936, 2.708, 7.73], [-5.831, 1.293, 9.511], [-0.062, 0.057, 9.517], [-3.838, 0.087, 9.586], [-9.608, 1.265, 9.587], [-7.702, 5.283, 9.775], [-1.934, 1.51, 9.775], [-5.613, 2.567, 11.416], [-11.379, 4.218, 11.421], [-3.93, 4.278, 11.545], [-9.694, 2.508, 11.548], [-7.731, 3.833, 11.789], [-1.964, 2.954, 11.795], [-4.641, 0.812, 13.052], [-10.412, 0.518, 13.055], [-2.928, 4.706, 13.602], [-8.7, 2.057, 13.604], [-8.539, 4.785, 13.708], [-2.768, 1.979, 13.707], [-11.501, 3.187, 13.838], [-5.73, 3.575, 13.839], [-6.823, 0.74, 14.173], [-1.054, 0.583, 14.176], [-3.298, 3.39, 15.411], [-9.067, 3.373, 15.412], [-4.38, 0.718, 15.928], [-10.15, 0.604, 15.93], [-7.241, 2.082, 15.936], [-1.471, 4.678, 15.937], [-7.245, 4.747, 15.951], [-1.477, 2.015, 15.952], [-11.197, 3.354, 16.547], [-5.427, 3.406, 16.547], [-7.747, 0.688, 17.67], [-1.977, 0.632, 17.67], [-3.034, 3.38, 18.221], [-8.803, 3.38, 18.22], [-5.942, 4.803, 18.23], [-0.148, 4.771, 18.235], [-5.918, 1.988, 18.234], [-0.172, 1.956, 18.23], [-9.876, 0.653, 18.756], [-4.106, 0.666, 18.757], [-6.408, 3.385, 19.948], [-0.638, 3.373, 19.948], [-1.71, 0.66, 20.483], [-7.479, 0.66, 20.483], [-4.572, 2.083, 20.475], [-10.366, 2.052, 20.47], [-4.596, 4.707, 20.47], [-10.342, 4.675, 20.474], [-8.537, 3.352, 21.034], [-2.767, 3.407, 21.034], [-5.082, 0.685, 22.157], [-10.852, 0.633, 22.156]]}}, {"contact_face": "(001)", "contact_strains_percent": [2.6, -3.3], "area_angstrom2": 83.7, "formula": "Ni31Si141Zr19", "electron_barrier_eV": 0.33, "hole_barrier_eV": 0.79, "interface_energy_J_per_m2": 1.43, "rough_electron_barriers_at_the_semiconductors_upper_and_lower_faces_from_the_field_in_its_middle_eV": [0.42, 0.24], "k_mesh": [4, 4, 1], "largest_force_eV_per_angstrom": 0.098, "relaxation_settled": true, "thickest_mixed_layer_angstrom": 0.4, "contact_atoms": 86, "contact_atoms_over_3.6_angstrom_from_the_semiconductors": 57, "structure_from_the_learned_potential": {"lattice_angstrom": [[7.693, 0.0, 0.0], [0.0, 10.879, 0.0], [2.832, 1.912, 39.438]], "species": ["Si", "Si", "Si", "Si", "Si", "Si", "Zr", "Zr", "Zr", "Zr", "Zr", "Zr", "Si", "Si", "Si", "Si", "Si", "Si", "Si", "Si", "Si", "Si", "Si", "Si", "Si", "Si", "Si", "Si", "Si", "Si", "Si", "Si", "Si", "Si", "Si", "Si", "Si", "Si", "Si", "Si", "Si", "Si", "Si", "Si", "Si", "Si", "Si", "Si", "Si", "Si", "Si", "Si", "Si", "Si", "Si", "Si", "Si", "Si", "Si", "Si", "Si", "Si", "Si", "Si", "Si", "Si", "Si", "Si", "Si", "Si", "Si", "Si", "Si", "Si", "Si", "Si", "Si", "Si", "Si", "Si", "Si", "Si", "Si", "Si", "Si", "Si", "Si", "Si", "Si", "Si", "Si", "Si", "Si", "Si", "Si", "Si", "Si", "Si", "Si", "Si", "Si", "Si", "Si", "Si", "Si", "Si", "Si", "Si", "Si", "Si", "Si", "Si", "Si", "Si", "Si", "Si", "Si", "Si", "Si", "Si", "Si", "Si", "Zr", "Ni", "Ni", "Si", "Ni", "Ni", "Ni", "Ni", "Ni", "Si", "Si", "Si", "Si", "Si", "Si", "Zr", "Zr", "Zr", "Zr", "Zr", "Zr", "Si", "Si", "Si", "Si", "Si", "Si", "Ni", "Ni", "Ni", "Ni", "Ni", "Ni", "Ni", "Ni", "Ni", "Ni", "Ni", "Ni", "Si", "Si", "Si", "Si", "Si", "Si", "Zr", "Zr", "Zr", "Zr", "Zr", "Zr", "Si", "Si", "Si", "Si", "Si", "Si", "Ni", "Ni", "Ni", "Ni", "Ni", "Ni", "Ni", "Ni", "Ni", "Ni", "Ni", "Ni"], "cartesian_positions_angstrom": [[6.717, 1.6, -15.511], [2.948, 5.209, -15.508], [6.798, 5.19, -15.487], [2.865, 1.618, -15.489], [2.914, 8.866, -15.431], [6.752, 8.828, -15.431], [1.061, 7.008, -14.4], [0.91, 10.686, -14.407], [4.835, 7.02, -14.38], [4.831, 10.673, -14.381], [0.985, 3.407, -14.325], [4.831, 3.405, -14.314], [6.783, 5.384, -13.195], [2.881, 1.429, -13.196], [2.895, 5.186, -13.182], [6.775, 1.634, -13.183], [2.754, 9.24, -13.101], [6.908, 8.452, -13.097], [2.77, 7.212, -11.96], [6.874, 10.484, -11.965], [4.515, 9.981, -11.586], [5.127, 7.715, -11.587], [1.954, 2.713, -11.479], [7.701, 4.098, -11.475], [5.808, 2.781, -11.365], [3.842, 4.036, -11.359], [2.096, 6.769, -9.686], [7.535, 0.053, -9.685], [1.804, 1.327, -9.616], [0.14, 5.486, -9.613], [3.798, 0.088, -9.598], [5.839, 6.724, -9.598], [5.675, 1.454, -9.452], [3.956, 5.366, -9.449], [1.95, 8.19, -7.793], [7.679, 9.506, -7.793], [1.896, 2.688, -7.674], [5.77, 8.151, -7.727], [3.862, 9.542, -7.726], [0.041, 4.124, -7.672], [5.798, 2.789, -7.572], [3.83, 4.024, -7.573], [5.767, 6.811, -5.78], [5.797, 1.337, -5.743], [1.919, 6.847, -5.811], [1.919, 1.335, -5.76], [0.011, -0.038, -5.807], [0.012, 5.472, -5.756], [3.856, -0.004, -5.775], [3.826, 5.47, -5.74], [0.0, 9.519, -3.846], [0.0, 4.08, -3.846], [3.846, 9.519, -3.846], [3.846, 4.08, -3.846], [1.923, 2.72, -3.846], [1.923, 8.159, -3.846], [5.77, 2.72, -3.846], [5.77, 8.159, -3.846], [1.923, 1.36, -1.923], [1.923, 6.8, -1.923], [5.77, 1.36, -1.923], [5.77, 6.8, -1.923], [3.846, 5.44, -1.923], [3.846, 0.0, -1.923], [0.0, 5.44, -1.923], [0.0, 0.0, -1.923], [3.846, 4.08, 0.0], [3.846, 9.519, 0.0], [0.0, 4.08, 0.0], [0.0, 9.519, 0.0], [5.77, 8.159, 0.0], [5.77, 2.72, 0.0], [1.923, 8.159, 0.0], [1.923, 2.72, 0.0], [5.77, 6.8, 1.923], [5.77, 1.36, 1.923], [1.923, 6.8, 1.923], [1.923, 1.36, 1.923], [0.0, 0.0, 1.923], [0.0, 5.44, 1.923], [3.846, 0.0, 1.923], [3.846, 5.44, 1.923], [0.0, 9.519, 3.846], [0.0, 4.08, 3.846], [3.846, 9.519, 3.846], [3.846, 4.08, 3.846], [1.923, 2.72, 3.846], [1.923, 8.159, 3.846], [5.77, 2.72, 3.846], [5.77, 8.159, 3.846], [1.918, 1.349, 5.772], [1.914, 6.808, 5.774], [5.765, 1.344, 5.761], [5.776, 6.81, 5.778], [3.843, 5.435, 5.774], [3.84, 0.017, 5.764], [-0.002, 5.409, 5.794], [-0.004, 0.013, 5.767], [1.906, 8.282, 7.631], [5.78, 8.286, 7.635], [3.836, 3.96, 7.624], [-0.007, 3.93, 7.666], [3.841, 9.596, 7.724], [5.74, 2.615, 7.73], [1.933, 2.611, 7.757], [0.001, 9.64, 7.758], [5.76, 6.755, 9.342], [1.912, 6.757, 9.342], [-0.01, 5.458, 9.384], [3.834, 5.446, 9.377], [5.759, 1.39, 9.787], [3.842, 10.776, 9.801], [1.928, 1.391, 9.836], [0.001, 10.862, 9.833], [5.66, 7.202, 11.616], [2.025, 7.208, 11.616], [-0.017, 5.206, 11.681], [3.809, 5.165, 11.686], [5.729, 2.794, 11.769], [3.846, 8.923, 11.757], [1.936, 2.848, 11.812], [0.016, 9.794, 11.998], [3.906, 0.651, 12.47], [-0.008, 7.34, 12.836], [5.743, 5.18, 12.883], [7.217, 1.123, 12.894], [1.901, 5.198, 12.903], [-0.004, 3.348, 13.016], [1.943, 9.045, 12.991], [5.743, 9.023, 13.007], [3.836, 3.334, 13.042], [1.82, 0.067, 14.191], [1.945, 7.12, 14.215], [5.71, 7.099, 14.215], [1.906, 3.36, 14.324], [5.726, 10.849, 14.331], [5.737, 3.398, 14.342], [3.806, 8.95, 15.357], [3.816, 5.304, 15.388], [7.671, 5.323, 15.391], [-0.017, 8.916, 15.396], [3.8, 1.688, 15.568], [7.651, 1.695, 15.577], [1.892, 10.726, 16.56], [1.894, 7.125, 16.544], [1.887, 3.539, 16.634], [5.742, 10.737, 16.637], [5.745, 7.125, 16.541], [5.739, 3.538, 16.644], [7.676, 10.73, 17.825], [7.669, 7.138, 17.776], [7.664, 3.526, 17.841], [3.808, 10.729, 17.822], [3.82, 7.138, 17.764], [3.81, 3.522, 17.83], [1.892, 1.675, 17.892], [1.897, 8.922, 17.883], [1.894, 5.356, 17.906], [5.739, 1.689, 17.918], [5.746, 8.913, 17.892], [5.744, 5.359, 17.908], [7.667, 1.683, 19.117], [7.669, 8.926, 19.127], [7.665, 5.345, 19.126], [3.811, 1.682, 19.112], [3.82, 8.922, 19.124], [3.818, 5.344, 19.117], [5.738, 3.505, 20.271], [5.742, 10.75, 20.275], [5.744, 7.139, 20.288], [1.891, 3.503, 20.268], [1.894, 10.751, 20.273], [1.898, 7.138, 20.286], [7.652, 1.685, 21.442], [7.676, 8.945, 21.449], [7.665, 5.318, 21.437], [3.806, 1.682, 21.439], [3.828, 8.947, 21.446], [3.817, 5.319, 21.429], [5.726, 1.693, 22.668], [5.76, 8.965, 22.677], [5.742, 5.32, 22.647], [1.876, 1.671, 22.67], [1.909, 8.944, 22.676], [1.895, 5.315, 22.648], [7.627, 3.507, 22.754], [7.665, 10.757, 22.776], [7.702, 7.124, 22.759], [3.786, 3.505, 22.735], [3.819, 10.757, 22.764], [3.85, 7.127, 22.743]]}, "structure_relaxed_in_r2scan": {"lattice_angstrom": [[7.693, 0.0, 0.0], [0.0, 10.879, 0.0], [2.835, 1.913, 39.435]], "species": ["Si", "Si", "Si", "Si", "Si", "Si", "Zr", "Zr", "Zr", "Zr", "Zr", "Zr", "Si", "Si", "Si", "Si", "Si", "Si", "Si", "Si", "Si", "Si", "Si", "Si", "Si", "Si", "Si", "Si", "Si", "Si", "Si", "Si", "Si", "Si", "Si", "Si", "Si", "Si", "Si", "Si", "Si", "Si", "Si", "Si", "Si", "Si", "Si", "Si", "Si", "Si", "Si", "Si", "Si", "Si", "Si", "Si", "Si", "Si", "Si", "Si", "Si", "Si", "Si", "Si", "Si", "Si", "Si", "Si", "Si", "Si", "Si", "Si", "Si", "Si", "Si", "Si", "Si", "Si", "Si", "Si", "Si", "Si", "Si", "Si", "Si", "Si", "Si", "Si", "Si", "Si", "Si", "Si", "Si", "Si", "Si", "Si", "Si", "Si", "Si", "Si", "Si", "Si", "Si", "Si", "Si", "Si", "Si", "Si", "Si", "Si", "Si", "Si", "Si", "Si", "Si", "Si", "Si", "Si", "Si", "Si", "Si", "Si", "Zr", "Ni", "Ni", "Si", "Ni", "Ni", "Ni", "Ni", "Ni", "Si", "Si", "Si", "Si", "Si", "Si", "Zr", "Zr", "Zr", "Zr", "Zr", "Zr", "Si", "Si", "Si", "Si", "Si", "Si", "Ni", "Ni", "Ni", "Ni", "Ni", "Ni", "Ni", "Ni", "Ni", "Ni", "Ni", "Ni", "Si", "Si", "Si", "Si", "Si", "Si", "Zr", "Zr", "Zr", "Zr", "Zr", "Zr", "Si", "Si", "Si", "Si", "Si", "Si", "Ni", "Ni", "Ni", "Ni", "Ni", "Ni", "Ni", "Ni", "Ni", "Ni", "Ni", "Ni"], "cartesian_positions_angstrom": [[6.712, 1.607, -15.528], [2.946, 5.196, -15.522], [6.791, 5.178, -15.492], [2.866, 1.625, -15.499], [2.915, 8.872, -15.404], [6.744, 8.816, -15.404], [1.068, 6.99, -14.43], [0.903, 10.703, -14.445], [4.808, 7.018, -14.36], [4.851, 10.673, -14.359], [0.984, 3.405, -14.332], [4.827, 3.405, -14.345], [6.771, 5.392, -13.183], [2.886, 1.418, -13.187], [2.895, 5.184, -13.189], [6.764, 1.633, -13.192], [2.651, 9.293, -13.036], [6.998, 8.404, -13.038], [2.684, 7.226, -11.971], [6.956, 10.471, -11.978], [4.515, 9.964, -11.617], [5.121, 7.72, -11.62], [1.971, 2.698, -11.475], [7.679, 4.108, -11.474], [5.812, 2.772, -11.364], [3.833, 4.038, -11.361], [2.097, 6.78, -9.689], [7.538, 0.032, -9.694], [1.798, 1.322, -9.607], [0.147, 5.485, -9.605], [3.801, 0.074, -9.614], [5.836, 6.733, -9.615], [5.683, 1.44, -9.452], [3.952, 5.37, -9.449], [1.954, 8.188, -7.79], [7.677, 9.497, -7.794], [1.893, 2.679, -7.671], [5.769, 8.144, -7.734], [3.863, 9.539, -7.735], [0.044, 4.125, -7.671], [5.801, 2.788, -7.58], [3.828, 4.018, -7.58], [5.766, 6.808, -5.783], [5.799, 1.339, -5.745], [1.92, 6.846, -5.811], [1.917, 1.331, -5.757], [0.01, -0.044, -5.811], [0.014, 5.47, -5.756], [3.859, -0.007, -5.783], [3.825, 5.464, -5.743], [0.0, 9.519, -3.846], [0.0, 4.08, -3.846], [3.846, 9.519, -3.846], [3.846, 4.08, -3.846], [1.923, 2.72, -3.846], [1.923, 8.159, -3.846], [5.77, 2.72, -3.846], [5.77, 8.159, -3.846], [1.923, 1.36, -1.923], [1.923, 6.8, -1.923], [5.77, 1.36, -1.923], [5.77, 6.8, -1.923], [3.846, 5.44, -1.923], [3.846, 0.0, -1.923], [0.0, 5.44, -1.923], [0.0, 0.0, -1.923], [3.846, 4.08, 0.0], [3.846, 9.519, 0.0], [0.0, 4.08, 0.0], [0.0, 9.519, 0.0], [5.77, 8.159, 0.0], [5.77, 2.72, 0.0], [1.923, 8.159, 0.0], [1.923, 2.72, 0.0], [5.77, 6.8, 1.923], [5.77, 1.36, 1.923], [1.923, 6.8, 1.923], [1.923, 1.36, 1.923], [0.0, 0.0, 1.923], [0.0, 5.44, 1.923], [3.846, 0.0, 1.923], [3.846, 5.44, 1.923], [0.0, 9.519, 3.846], [0.0, 4.08, 3.846], [3.846, 9.519, 3.846], [3.846, 4.08, 3.846], [1.923, 2.72, 3.846], [1.923, 8.159, 3.846], [5.77, 2.72, 3.846], [5.77, 8.159, 3.846], [1.92, 1.352, 5.772], [1.919, 6.812, 5.779], [5.771, 1.345, 5.752], [5.774, 6.814, 5.784], [3.845, 5.43, 5.783], [3.843, 0.02, 5.76], [0.001, 5.414, 5.798], [0.002, 0.014, 5.76], [1.906, 8.294, 7.627], [5.789, 8.301, 7.634], [3.842, 3.956, 7.636], [-0.002, 3.935, 7.668], [3.844, 9.61, 7.726], [5.752, 2.611, 7.719], [1.935, 2.606, 7.764], [0.007, 9.66, 7.756], [5.761, 6.783, 9.349], [1.914, 6.784, 9.35], [-0.008, 5.462, 9.391], [3.837, 5.455, 9.377], [5.778, 1.415, 9.788], [3.85, 10.784, 9.803], [1.916, 1.415, 9.867], [0.003, 10.85, 9.854], [5.664, 7.222, 11.631], [2.035, 7.22, 11.631], [-0.018, 5.191, 11.701], [3.802, 5.174, 11.692], [5.741, 2.811, 11.754], [3.848, 8.911, 11.801], [1.939, 2.954, 11.773], [0.023, 9.81, 12.017], [3.941, 0.653, 12.438], [-0.007, 7.333, 12.837], [5.735, 5.182, 12.874], [7.106, 1.108, 12.847], [1.906, 5.204, 12.899], [-0.011, 3.327, 13.006], [1.94, 9.052, 13.003], [5.751, 9.024, 13.025], [3.846, 3.304, 13.018], [1.858, 0.05, 14.211], [1.929, 7.117, 14.225], [5.72, 7.088, 14.223], [1.912, 3.329, 14.289], [5.709, 10.844, 14.357], [5.727, 3.381, 14.332], [3.808, 8.941, 15.356], [3.81, 5.279, 15.386], [7.674, 5.303, 15.369], [-0.02, 8.901, 15.409], [3.806, 1.672, 15.586], [7.642, 1.673, 15.56], [1.898, 10.724, 16.579], [1.893, 7.123, 16.559], [1.882, 3.531, 16.623], [5.743, 10.742, 16.67], [5.744, 7.122, 16.56], [5.74, 3.539, 16.644], [7.684, 10.727, 17.837], [7.668, 7.133, 17.785], [7.663, 3.518, 17.824], [3.806, 10.723, 17.841], [3.818, 7.133, 17.773], [3.806, 3.519, 17.821], [1.89, 1.675, 17.897], [1.892, 8.918, 17.887], [1.89, 5.347, 17.905], [5.744, 1.698, 17.931], [5.75, 8.909, 17.903], [5.74, 5.354, 17.915], [7.67, 1.684, 19.114], [7.67, 8.921, 19.127], [7.664, 5.33, 19.115], [3.812, 1.683, 19.105], [3.817, 8.916, 19.122], [3.814, 5.336, 19.105], [5.74, 3.504, 20.263], [5.744, 10.745, 20.275], [5.745, 7.132, 20.269], [1.89, 3.507, 20.261], [1.895, 10.743, 20.269], [1.899, 7.135, 20.275], [7.65, 1.676, 21.451], [7.68, 8.954, 21.46], [7.665, 5.32, 21.439], [3.809, 1.678, 21.452], [3.824, 8.948, 21.459], [3.818, 5.32, 21.435], [5.727, 1.685, 22.67], [5.762, 8.968, 22.662], [5.747, 5.318, 22.624], [1.873, 1.662, 22.653], [1.906, 8.944, 22.684], [1.89, 5.314, 22.624], [7.624, 3.499, 22.753], [7.664, 10.757, 22.796], [7.706, 7.133, 22.762], [3.786, 3.503, 22.727], [3.819, 10.754, 22.773], [3.848, 7.128, 22.742]]}}], "notes_on_the_results": {"notes": ["the search could add or remove atoms at the chemical potentials given, as if from a reservoir, and the interface energy includes what that gained; had the two crystals been their only source, with pure elements left over, the same cells would give 1.80 J/m², or less if those elements reacted in turn"]}, "run_times": ["structure search with the learned potential PET-MAD, 8 runs (138 to 216 atoms): 692 to 1,284 s each on 16 vCPUs (AMD EPYC).", "r²SCAN relaxation in our DFT code, 4 runs (138 to 216 atoms): 158 to 425 s each on 16 vCPUs (AMD EPYC).", "r²SCAN single point in our DFT code (194 atoms): 2,034 s on 16 vCPUs (Intel Xeon).", "r²SCAN single point in our DFT code, 3 runs (138 to 216 atoms): 88 to 404 s each on 16 vCPUs (AMD EPYC, Intel Xeon)."]}